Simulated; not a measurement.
{"material": "Mo(110) on Ti-ended PbTiO₃(100) (tetragonal perovskite structure)", "family": "metal films on ceramics with which they would react", "design": {"metal": "Mo(110)", "substrate": "PbTiO3(100):Ti"}, "interface": "Mo(110) on Ti-ended PbTiO₃(100) (tetragonal perovskite structure)", "metal_structure": "bcc", "model": "A clean film on a clean face, at 0 K. It is strained to a common cell with at least six of its atoms to a layer, and never to a smaller one or a multiple of that, even where the two lattices match, so it usually meets the face at many different sites. The work of adhesion is the work to part them, or twice the metal's surface energy if that is less. The contact angle follows from it by the Young–Dupré equation.", "method": "r²SCAN+rVV10 with PAW at 450 eV, in the DFT code. The learned potential PET-MAD searched for the face's reconstruction and the film's placing, and DFT relaxed the lowest that it found, with the ceramic's lower half held and the film's outer layers rigid. There is no dipole correction. Each material's crystal and surface energy, and an insulator's band edges, were calculated once beforehand, and aren't among this design's timed runs.", "check_against_measurements": {"summary": "This method failed its check. On 45 pairs that would react, changes in the work of adhesion were 1.3 J/m² from those of liquid drops, mostly read at second hand, where 0.45 was allowed and predicting none gives 0.94. Under half of the large changes had the right sign. The drops' works were divided by 0.78, for temperature. A real drop lies on the products of its reaction, while this film lies on the unreacted crystal. The angle was not scored, and the height and any barrier are unchecked.", "properties": {}}, "warnings": ["This face's ending names its highest atoms, or an ionic crystal's highest cation, which needn't make up its whole outer plane.", "A barrier below about 1 eV may be no barrier at all, since r²SCAN's Fermi level stops near its own conduction edge, which lies up to 0.8 eV below HSE06's.", "There is no Hubbard U, and no spin unless the metal is a magnet, so electrons that pass to the oxide's cations are poorly described.", "There is no spin–orbit coupling, which weakens the bonds of metallic bismuth, and lowers the conduction edge of a compound of lead or bismuth."], "work_of_adhesion_J_per_m2": 2.26, "work_to_part_J_per_m2": 2.26, "work_to_part_before_sides_relax_J_per_m2": 3.41, "work_to_part_by_PET_MAD_J_per_m2": 1.79, "contact_angle_degrees": 109, "metal_surface_energy_J_per_m2": 3.37, "ceramic_surface_energy_mean_of_both_faces_J_per_m2": 1.07, "first_layer_above_highest_ceramic_atom_angstrom": 1.71, "first_layer_to_nearest_ceramic_atom": {"Mo–Ti": {"least_angstrom": 2.49, "mean_angstrom": 2.79}, "Mo–O": {"least_angstrom": 2.14, "mean_angstrom": 2.21}, "Mo–Pb": {"least_angstrom": 4.18, "mean_angstrom": 4.43}}, "in_the_top_angstrom_of_a_cell_of_the_bare_face": "2 O and 1 Ti", "area_angstrom2": 65.3, "film_principal_strains": [0.0322, 0.0063], "angle_as_laid_between_film_shortest_in_plane_bond_and_face_shortest_repeat_degrees": 19.9, "k_mesh": [3, 3, 1], "electron_barrier_with_HSE06_edges_eV": 0.4, "ceramic_HSE06_gap_on_its_mesh_eV": 2.93, "barrier_range_over_the_middle_atoms_eV": 0.24, "barrier_definition": "The bulk's HSE06 conduction edge, lined up on the electrostatic potential at the slab's middle atoms, less the slab's r²SCAN+rVV10 Fermi level. The range is the span of those atoms' line-ups. That span is between single sites of a thin, relaxed slab, and isn't the mean's error. In 173 test designs the innermost atoms alone moved the mean by at most about 0.25 eV.", "bulk_HSE06_and_r2SCAN_edges_seconds_on_16_CPUs": 9, "crystals": ["PbTiO₃ is indexed in P4mm, with a = 3.874 Å, c = 4.215 Å, as DFT relaxed it. It started from the Crystallography Open Database's entry 2107521, which PET-MAD relaxed first."], "structure_relaxed_by_PET_MAD": {"cell_angstrom": [[7.749, 0.0, 0.0], [0.0, 8.43, 0.0], [0.0, 0.0, 29.494]], "elements": ["Ti", "Ti", "Ti", "Ti", "O", "O", "O", "O", "O", "O", "O", "O", "Pb", "Pb", "Pb", "Pb", "O", "O", "O", "O", "Ti", "Ti", "Ti", "Ti", "O", "O", "O", "O", "O", "O", "O", "O", "Pb", "Pb", "Pb", "Pb", "O", "O", "O", "O", "Ti", "Ti", "Ti", "Ti", "O", "O", "O", "O", "O", "O", "O", "O", "Pb", "Pb", "Pb", "Pb", "O", "O", "O", "O", "Mo", "Mo", "Mo", "Mo", "Mo", "Mo", "Mo", "Mo", "Mo", "Mo", "Mo", "Mo", "Mo", "Mo", "Mo", "Mo", "Mo", "Mo", "Mo", "Mo", "Mo", "Mo", "Mo", "Mo", "Mo", "Mo", "Mo", "Mo", "Mo", "Mo", "Mo", "Mo", "Mo", "Mo", "Mo", "Mo"], "positions_angstrom": [[1.985, 6.269, 15.19], [1.743, 2.578, 15.168], [5.902, 6.592, 15.153], [5.916, 2.067, 15.204], [2.389, 4.466, 15.257], [1.435, 0.786, 15.708], [5.264, 4.907, 15.313], [6.257, 0.229, 15.491], [7.808, 6.324, 15.207], [7.64, 3.04, 15.232], [3.726, 7.268, 15.552], [4.007, 2.121, 15.628], [0.114, 0.018, 13.088], [-0.107, 4.291, 13.057], [3.798, 0.023, 13.308], [3.993, 4.237, 13.243], [2.008, 6.89, 13.249], [1.978, 2.562, 13.238], [5.732, 6.904, 13.217], [5.765, 2.592, 13.26], [1.962, 6.473, 11.246], [1.959, 2.286, 11.27], [5.781, 6.535, 11.262], [5.795, 2.233, 11.246], [1.933, 4.704, 11.295], [1.894, 0.503, 11.314], [5.81, 4.743, 11.331], [5.853, 0.469, 11.278], [0.012, 6.845, 11.345], [-0.012, 2.638, 11.321], [3.866, 6.865, 11.272], [3.884, 2.583, 11.256], [0.0, 8.407, 9.332], [0.0, 4.192, 9.332], [3.874, 8.407, 9.332], [3.874, 4.192, 9.332], [1.937, 6.824, 9.332], [1.937, 2.609, 9.332], [5.812, 6.824, 9.332], [5.812, 2.609, 9.332], [1.937, 6.447, 7.343], [1.937, 2.232, 7.343], [5.811, 6.447, 7.343], [5.811, 2.232, 7.343], [1.939, 4.669, 7.339], [1.939, 0.454, 7.339], [5.813, 4.669, 7.339], [5.813, 0.454, 7.339], [0.0, 6.845, 7.377], [0.0, 2.63, 7.377], [3.875, 6.845, 7.377], [3.875, 2.63, 7.377], [7.746, 8.214, 5.5], [7.746, 3.999, 5.5], [3.871, 8.214, 5.5], [3.871, 3.999, 5.5], [1.937, 6.834, 5.501], [1.937, 2.619, 5.501], [5.812, 6.834, 5.501], [5.812, 2.619, 5.501], [10.319, 9.916, 17.408], [7.719, 8.961, 17.289], [12.891, 7.997, 17.313], [10.218, 12.78, 17.425], [7.662, 11.745, 17.388], [12.757, 10.918, 17.561], [10.42, 7.079, 17.525], [7.728, 14.599, 17.368], [12.906, 13.541, 17.424], [11.581, 8.982, 19.57], [8.974, 8.05, 19.534], [6.397, 7.106, 19.504], [11.527, 11.81, 19.604], [8.978, 10.842, 19.524], [6.405, 9.898, 19.545], [11.59, 14.588, 19.57], [8.974, 13.665, 19.54], [6.415, 12.726, 19.559], [10.274, 9.911, 21.772], [7.691, 8.974, 21.772], [12.856, 8.038, 21.772], [10.274, 12.721, 21.772], [7.691, 11.784, 21.772], [12.856, 10.848, 21.772], [10.274, 7.101, 21.772], [7.691, 14.594, 21.772], [12.856, 13.658, 21.772], [11.565, 8.974, 23.994], [8.982, 8.038, 23.994], [6.399, 7.101, 23.994], [11.565, 11.784, 23.994], [8.982, 10.848, 23.994], [6.399, 9.911, 23.994], [11.565, 14.594, 23.994], [8.982, 13.658, 23.994], [6.399, 12.721, 23.994]]}, "structure_relaxed_by_DFT": {"cell_angstrom": [[7.749, 0.0, 0.0], [0.0, 8.43, 0.0], [0.0, 0.0, 29.494]], "elements": ["Ti", "Ti", "Ti", "Ti", "O", "O", "O", "O", "O", "O", "O", "O", "Pb", "Pb", "Pb", "Pb", "O", "O", "O", "O", "Ti", "Ti", "Ti", "Ti", "O", "O", "O", "O", "O", "O", "O", "O", "Pb", "Pb", "Pb", "Pb", "O", "O", "O", "O", "Ti", "Ti", "Ti", "Ti", "O", "O", "O", "O", "O", "O", "O", "O", "Pb", "Pb", "Pb", "Pb", "O", "O", "O", "O", "Mo", "Mo", "Mo", "Mo", "Mo", "Mo", "Mo", "Mo", "Mo", "Mo", "Mo", "Mo", "Mo", "Mo", "Mo", "Mo", "Mo", "Mo", "Mo", "Mo", "Mo", "Mo", "Mo", "Mo", "Mo", "Mo", "Mo", "Mo", "Mo", "Mo", "Mo", "Mo", "Mo", "Mo", "Mo", "Mo"], "positions_angstrom": [[1.957, 6.271, 15.162], [1.879, 2.498, 15.118], [5.846, 6.6, 15.103], [5.921, 2.085, 15.214], [2.319, 4.454, 15.188], [1.417, 0.732, 15.652], [5.292, 4.886, 15.238], [6.226, 0.236, 15.434], [7.777, 6.324, 15.148], [7.685, 2.965, 15.189], [3.758, 7.234, 15.424], [3.908, 2.129, 15.474], [0.076, -0.008, 13.118], [-0.084, 4.254, 13.129], [3.802, 0.036, 13.289], [3.98, 4.223, 13.215], [1.998, 6.891, 13.221], [1.98, 2.533, 13.196], [5.745, 6.915, 13.183], [5.77, 2.593, 13.23], [1.96, 6.478, 11.259], [1.948, 2.267, 11.254], [5.787, 6.521, 11.254], [5.801, 2.239, 11.265], [1.948, 4.707, 11.29], [1.886, 0.484, 11.273], [5.797, 4.733, 11.316], [5.861, 0.472, 11.264], [0.004, 6.837, 11.314], [-0.006, 2.641, 11.289], [3.869, 6.873, 11.251], [3.878, 2.578, 11.225], [0.0, 8.407, 9.332], [0.0, 4.192, 9.332], [3.874, 8.407, 9.332], [3.874, 4.192, 9.332], [1.937, 6.824, 9.332], [1.937, 2.609, 9.332], [5.812, 6.824, 9.332], [5.812, 2.609, 9.332], [1.937, 6.447, 7.343], [1.937, 2.232, 7.343], [5.811, 6.447, 7.343], [5.811, 2.232, 7.343], [1.939, 4.669, 7.339], [1.939, 0.454, 7.339], [5.813, 4.669, 7.339], [5.813, 0.454, 7.339], [0.0, 6.845, 7.377], [0.0, 2.63, 7.377], [3.875, 6.845, 7.377], [3.875, 2.63, 7.377], [7.746, 8.214, 5.5], [7.746, 3.999, 5.5], [3.871, 8.214, 5.5], [3.871, 3.999, 5.5], [1.937, 6.834, 5.501], [1.937, 2.619, 5.501], [5.812, 6.834, 5.501], [5.812, 2.619, 5.501], [10.316, 9.861, 17.375], [7.714, 8.926, 17.264], [12.892, 7.992, 17.292], [10.229, 12.746, 17.358], [7.673, 11.73, 17.311], [12.732, 10.887, 17.494], [10.43, 7.03, 17.455], [7.734, 14.56, 17.303], [12.904, 13.511, 17.369], [11.586, 8.949, 19.53], [8.979, 8.014, 19.481], [6.416, 7.075, 19.468], [11.521, 11.762, 19.559], [8.976, 10.8, 19.474], [6.41, 9.855, 19.489], [11.612, 14.559, 19.521], [8.987, 13.631, 19.5], [6.417, 12.686, 19.508], [10.282, 9.877, 21.695], [7.699, 8.94, 21.695], [12.865, 8.004, 21.695], [10.282, 12.687, 21.695], [7.699, 11.75, 21.695], [12.865, 10.814, 21.695], [10.282, 7.067, 21.695], [7.699, 14.56, 21.695], [12.865, 13.624, 21.695], [11.574, 8.94, 23.918], [8.991, 8.004, 23.918], [6.408, 7.067, 23.918], [11.574, 11.75, 23.918], [8.991, 10.814, 23.918], [6.408, 9.877, 23.918], [11.574, 14.56, 23.918], [8.991, 13.624, 23.918], [6.408, 12.687, 23.918]]}, "notes_on_the_results": {"warnings": ["The ceramic's highest atom, from which the height is taken, is one O that stands 0.40 Å higher than the top of the bare face. It needn't have risen alone.", "The ceramic itself would cleave for less than the work of adhesion, at 2.14 J/m².", "By PET-MAD's energies of known phases, these two would react, by 0.04 eV an atom. This is their contact before any new phase has grown."]}, "run_times": ["search of a film's placings with PET-MAD (96 atoms): 105 s on 16 vCPUs (AMD EPYC).", "r²SCAN+rVV10 relaxation of a slab, 5 runs (36 to 96 atoms): 25 to 276 s each on 16 vCPUs (AMD EPYC).", "r²SCAN+rVV10 levels of a slab (96 atoms): 54 s on 16 vCPUs (AMD EPYC)."]}